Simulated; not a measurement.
{"formula": "SrCaZnP2", "space_group": "Cmc2_1", "property": "lattice thermal conductivity", "of": {"temperature_K": 300}, "method": {"name": "the phonons' Boltzmann equation with three-phonon, four-phonon and isotope scattering, and wave-like tunnelling between branches, on forces from r²SCAN", "program": "The DFT code, phono3py 4.13 and FourPhonon 1.3, with our own scripts for the force constants", "known_error": "In our test of r²SCAN near 300 K on 44 crystals that are bonded in three dimensions, it lay typically 13% above single crystals' measured values and 50% above polycrystals', and one in ten was off by a factor of 2."}, "notes": ["Sr and Ca are ordered here on sites with like surroundings, over which a real sample may mix them at random. The conductivity is the ordered model's. Scattering by disorder is left out, so the disordered alloy's may be several times lower, above all where it mixes unlike masses.", "The conductivity is a mean over directions, for the perfect lattice as it is at 0 K, whether or not that survives to this temperature.", "The force constants were fitted to the forces in 142 randomly displaced supercells, with Born charges found by perturbation theory with r²SCAN.", "The strongest bonds set the cubic forces' share, which says little of a loosely held atom.", "The carriers' medians are weighted by the heat that each mode carries, and that of the free path needn't be the product of the other two. These medians follow whichever modes still carry the heat, so more scattering can raise them.", "The carriers' speed along a direction is only its part that way, and the figures that name no direction are of the mean.", "Branches are counted from the lowest at each wavevector.", "The phonons' mesh has 810 wavevectors, and a listed mode's share of the heat is that of all its equivalent wavevectors together. The modes nearest Γ also stand for the longer waves that the mesh misses, so their shares, and those of the lowest frequencies, depend on the mesh.", "Tunnelling between branches is in the conductivity, and is left out of the shares of the heat and of the medians.", "Wavevectors q are in the reciprocal axes of the conventional cell. After ≡ comes the shortest equivalent one."], "structure": {"cell": {"a": 4.075, "b": 16.369, "c": 7.348}, "sites": [["Sr", "4a", 0, 0.0315, 0], ["Ca", "4a", 0, 0.2065, 0.33], ["Zn", "4a", 0, 0.3789, 0.1061], ["P", "4a", 0, 0.171, 0.7285], ["P", "4a", 0, 0.4235, 0.7988]], "relaxed_in": "r²SCAN", "starting_structure": "a calculated one, made by putting other elements into a structure from the Materials Project or the Crystallography Open Database and relaxing it with the learned potential PET-OMat"}, "values": {"conductivity_W_per_m_K": 2.4, "conductivity_by_axis_W_per_m_K": {"a": 4.1, "b": 1.1, "c": 2.0}, "isotopically_pure_conductivity_W_per_m_K": 2.4, "conductivity_in_100_nm_grains_W_per_m_K": 1.8, "conductivity_by_axis_within_one_100_nm_grain_W_per_m_K": {"a": 3.1, "b": 0.79, "c": 1.4}, "frequency_below_which_heat_is_carried_in_100_nm_grains_cm-1": {"50%": 68, "90%": 152}, "percent_of_heat_by_the_lowest_three_branches_in_100_nm_grains": 52, "lattice_thermal_diffusivity_mm2_per_s": 1.5, "isochoric_heat_capacity_MJ_per_m3_K": 1.57, "heat_carriers": {"median_free_path_nm": 19, "median_speed_km_per_s": 2.3, "median_lifetime_ps": 7.9, "percent_of_heat_capacity_that_carries_half_the_heat": 1.1}, "heat_carriers_along_the_best_direction": {"median_speed_km_per_s": 2.0, "median_lifetime_ps": 5.7, "percent_of_heat_capacity_that_carries_half_the_heat": 1.1}, "heat_carriers_along_the_worst_direction": {"median_speed_km_per_s": 1.8, "median_lifetime_ps": 11, "percent_of_heat_capacity_that_carries_half_the_heat": 0.2}, "frequency_below_which_heat_is_carried_cm-1": {"50%": 49, "90%": 134}, "percent_of_heat_by_frequency_cm-1": {"0 to 20": 9, "20 to 40": 28, "40 to 60": 21, "60 to 80": 12, "80 to 100": 9, "100 to 120": 8, "120 to 140": 5, "140 to 160": 2, "160 to 180": 2, "over 180": 5}, "percent_of_heat_by_branch": {"1": 17, "2": 24, "3": 23, "4": 4, "5": 8, "6": 5, "7 to 30": 20}, "modes_that_carry_the_most_heat": [{"branch": 3, "at": "q = (1/15, 0, 0)", "equivalent_wavevectors": 2, "frequency_cm-1": 34, "speed_km_per_s": 6.0, "lifetime_ps": 41, "percent_of_heat": 4.8}, {"branch": 3, "at": "q = (1/15, 0, 1/9)", "equivalent_wavevectors": 4, "frequency_cm-1": 41, "speed_km_per_s": 5.5, "lifetime_ps": 21, "percent_of_heat": 3.5}, {"branch": 3, "at": "q = (0, 0, 1/9)", "equivalent_wavevectors": 2, "frequency_cm-1": 23, "speed_km_per_s": 4.3, "lifetime_ps": 53, "percent_of_heat": 2.9}, {"branch": 2, "at": "q = (1/15, 0, 0)", "equivalent_wavevectors": 2, "frequency_cm-1": 18, "speed_km_per_s": 3.2, "lifetime_ps": 65, "percent_of_heat": 2.2}, {"branch": 2, "at": "q = (0, 0, 1/9)", "equivalent_wavevectors": 2, "frequency_cm-1": 16, "speed_km_per_s": 3.2, "lifetime_ps": 74, "percent_of_heat": 2.2}, {"branch": 2, "at": "q = (1/15, 0, 1/9)", "equivalent_wavevectors": 4, "frequency_cm-1": 24, "speed_km_per_s": 3.0, "lifetime_ps": 42, "percent_of_heat": 2.1}, {"branch": 3, "at": "q = (1/15, 1/3, 1/9)", "equivalent_wavevectors": 8, "frequency_cm-1": 49, "speed_km_per_s": 4.5, "lifetime_ps": 8.1, "percent_of_heat": 1.8}, {"branch": 3, "at": "q = (1/15, 1/3, 0)", "equivalent_wavevectors": 4, "frequency_cm-1": 45, "speed_km_per_s": 5.0, "lifetime_ps": 11, "percent_of_heat": 1.8}], "heat_capacity_weighted_anharmonic_linewidth_percent_of_frequency": 2.0, "cubic_forces_at_classical_thermal_displacements_percent_of_harmonic": 19, "four_phonon_percent_of_heat_carrying_phonons_scattering": 5, "tunnelling_percent_of_conductivity": 6}, "ground_state": {"method": "r²SCAN", "program": "dft", "energy_above_hull_meV_per_atom": 62, "magnetic_order": "none"}, "notes_on_the_results": {"notes": ["The conductivity would be 5% higher without four-phonon scattering, and 2% lower in the relaxation-time approximation.", "Our own correction for the longest sound waves, which phono3py's mesh samples poorly, gives 12% of the conductivity.", "The grains' walls are taken to scatter every phonon. The conductivity in grains includes 0.13 W/(m K) of tunnelling, which was calculated again with the walls' scattering added to the modes' widths. The values by axis within one grain include tunnelling.", "Tunnelling isn't calculated again for the mean values without four-phonon scattering and with one isotope of each element, but is held at 0.13 W/(m K).", "By the fitted force constants, the lowest optical mode at Γ is 68 cm⁻¹, with 53% of its kinetic energy on Zn and 35% on Sr; and the lowest mode of the waves that double the cell, at the zone-boundary point q = (1, 0, 0) ≡ (0, 1, 0), is 47 cm⁻¹, with 67% of its kinetic energy on Zn, 14% on Sr and 10% on P. A mode can be low because its atoms are heavy, so these shares needn't show which atom is held most loosely.", "A separate calculation of its harmonic spectrum, by frozen waves, found no imaginary mode at its own wavevectors.", "The remaining notes are on the crystal's structure and ground state.", "The crystal lies 62 meV per atom above another structure of this formula, one from OQMD in space group Cmc2_1 too but with its atoms arranged differently.", "At its size, the gap in r²SCAN is typically 20 to 40% too narrow, by our tests, and can be under half the real one."]}, "run_times": {"this_property": ["Drawing of randomly displaced supercells: 1 s on 4 vCPUs (AMD EPYC).", "r²SCAN single point, 88 runs: from 6 s (40 atoms, 2×2×2 k-mesh) to 28 s (50 atoms, 24 k-points) on 16 vCPUs, summing to 17 min.", "r²SCAN single point, 58 runs: from 13 s (40 atoms, 4 k-points) to 27 s (50 atoms, 4 k-points) on 4 vCPUs (AMD EPYC), summing to 18 min.", "r²SCAN DFPT permittivity and Born charges with their ground state (10 atoms, 120 k-points, 630-point k-mesh for the density and further k-points of its own for the field's response): 76 s on 16 vCPUs (AMD EPYC).", "phono3py and FourPhonon, phonon Boltzmann transport with three-phonon scattering and randomly sampled four-phonon processes, after a fit of force constants to given forces (10 atoms, 810 three-phonon q-points): 3.4 min on 16 vCPUs (AMD EPYC).", "Together these used 7.0 vCPU-hours."]}}